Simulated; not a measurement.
{"fragment": "CH2COH", "formula": "C2H3O", "face": "Ir(111)", "about": "Part of a network of reactions for the thermal atomic layer deposition of Ir on itself. The slab was cut from the crystal at rev-vdW-DF2's lattice (a = 3.859 Å), and is 11.1 Å thick, with its lowest 67% of atoms held. In rev-vdW-DF2's tests of this slab with Cl, CO and an adatom, a finer k-mesh than the energies' moved an energy of adsorption by up to 0.02 eV (1.0%), a wider cell (where the site was the same) by 0.05 eV (2.3%), and more held layers by 0.06 eV (2.9%), where the percentages are of those energies' mean size.", "method": "Plane-wave PAW DFT. rev-vdW-DF2 made the structures and vibrations, from starts that learned potentials proposed, and r²SCAN+rVV10, optB88-vdW and RPBE are single points on those structures. optB88-vdW is close kin to rev-vdW-DF2, so their agreement shows little, and RPBE has no dispersion, so it binds large fragments too weakly. A star marks what is adsorbed. Each fragment is alone in its cell on a clean face, where a film that grows is crowded and rough. Energies are electronic, with no zero-point energy unless they say so. The slab is Ir96, with its lowest 64 atoms held, in a cell of 1.03 nm² by 27.5 Å, with a dipole correction. Its k-mesh is 2×2 shifted for structures and 3×3 shifted for energies, which are extrapolated from a Gaussian smearing of 0.2 eV. Each energy had a search for lower electronic states. rev-vdW-DF2's also tested for a magnet, and the other methods have spin only where it found one. Free molecules and solids were relaxed in rev-vdW-DF2 too, in cells and meshes of their own, and each method has one cutoff for them and the slab. Atoms count as bonded within 1.22 times the sum of their covalent radii plus 0.1 Å, and hollows of different stacking aren't told apart. Wavenumbers are with the slab held still, so by the reduced mass the stretch of a bond to one of its atoms is too low, by up to about half where that atom is much the lighter.", "search": "The learned potential PET-MAD relaxed 112 starts, which were made by docking it at random sites. It then tried 64 changes to the lowest. Another learned potential relaxed 144 more starts. DFT relaxed 4 of the proposed structures.", "known_errors": ["Against 9 binding energies of H, O and small molecules on Ru, Rh and Ir, derived from measurements, the mean absolute error was 0.33 eV (29% of the mean size) in rev-vdW-DF2, 0.49 (43%) in r²SCAN+rVV10, 0.33 (29%) in optB88-vdW and 0.29 (25%) in RPBE. In rev-vdW-DF2, all of them were too strong. RPBE's error is mostly that of NH₃ and two alkanes, which it binds too weakly or not at all. In rev-vdW-DF2, 7 differences between them of over 0.2 eV (0.61 on average) were 25% off, and 100% had the right sign. So rev-vdW-DF2 missed our pass mark (0.2 eV and 25%, with differences under 50% off and 85% right in sign). Trends between faces are barely tested. No measured case had a halogen, a precursor or a large ligand, or was on Mo or a compound.", "A random 75 early fragments were searched again, about three times as hard and from another seed. In rev-vdW-DF2 that found a state over 0.1 eV lower (3% of a mean formation energy) in 6 of them, by at most 0.8 eV. The larger ones among them had had about 50 to 65 starts on PET-MAD, where later ones have 112."], "formation_energy_eV": {"reaction": "2 CH4(g) + H2O(g) → CH2COH* + 3.5 H2(g)", "rev-vdW-DF2": 1.58, "r²SCAN+rVV10": 1.68, "optB88-vdW": 1.6, "RPBE": 2.6, "range": "1.02 eV, 55% of their mean size (0.10 eV without RPBE)", "signs": "agree"}, "in_rev-vdW-DF2": {"bonded": "C to 1 Ir (×2)", "bonds_to_the_slab_Å": {"C1–Ir(s)": [2.13], "C4–Ir(s)": [1.93]}, "own_bonds_Å": {"C1–H2": 1.1, "C1–H3": 1.1, "C1–C4": 1.48, "C4–O5": 1.32, "O5–H6": 0.98}, "bader_charge_e": 0.02, "bader_charges_e": {"C1": -0.11, "H2": 0.06, "H3": 0.05, "C4": 0.52, "O5": -1.07, "H6": 0.58}, "work_function_eV": {"clean": 5.75, "with_it": 5.2}, "d_band_centre_of_the_bonded_atoms_when_clean_eV": -2.13, "largest_move_of_a_slab_atom_Å": 0.17, "wavenumbers_cm-1": "28 135 182 306 414 485 626 636 664 983 1013 1036 1257 1329 1351 2928 2983 3477", "poses_and_their_eV_above_it_on_the_structures_mesh": [["C to 1 Ir (×2)", 0.0], ["C to 1 Ir; C to 2 Ir", 0.03], ["C to 1 Ir; C to 2 Ir; O to 1 Ir", 0.34]], "structure_Å": "C1 0.00 0.00 2.14; H2 0.24 0.98 2.60; H3 0.45 -0.80 2.75; C4 -1.46 -0.17 1.98; O5 -2.17 -0.46 3.06; H6 -3.11 -0.58 2.79; Ir(s) 0.65 -0.01 0.11; Ir(s) -2.10 -0.01 0.17"}, "run_times": ["a search for a fragment's poses with the learned potential PET-MAD (102 atoms): 663 s on 16 vCPUs (AMD EPYC).", "relaxations with a learned potential, and not DFT (102 atoms): 12 s on one shared H100.", "rev-vdW-DF2 relaxation of a slab, 5 runs (96 to 102 atoms): 58 to 296 s each on 16 vCPUs (AMD EPYC).", "rev-vdW-DF2 single point on a slab, with a search for lower electronic states, 4 runs (96 to 102 atoms): 30 to 795 s each on 16 vCPUs (AMD EPYC).", "r²SCAN+rVV10 single point on a slab, with a search for lower electronic states, 2 runs (96 to 102 atoms): 206 to 400 s each on 16 vCPUs (AMD EPYC).", "optB88-vdW single point on a slab, with a search for lower electronic states, 2 runs (96 to 102 atoms): 52 to 110 s each on 16 vCPUs (AMD EPYC).", "RPBE single point on a slab, with a search for lower electronic states, 2 runs (96 to 102 atoms): 39 to 109 s each on 16 vCPUs (AMD EPYC).", "rev-vdW-DF2 force constants of an adsorbate by finite differences in the DFT code (102 atoms): 1,189 s on 16 vCPUs (AMD EPYC)."]}